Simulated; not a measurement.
{"material": "amorphous SiO₂/largely crystalline HfO₂ with an oxide layer of 50% P and 50% W", "family": "dipole layers between amorphous silica and largely crystalline hafnia", "design": {"dopant": "W", "codopant": "P", "share": 50}, "added_cations_1e14_per_cm2": {"P": 3.63, "W": 3.63}, "method": "Learned potentials made this structure. NEP89 quenched the two films, and PET-MAD relaxed them, and then, with every mass set to 25 u, melted the middle of the stack at 5000 K, held it at 3200 K for 4.5 ps, cooled it to 1400 K in 9 ps and then to 100 K, and relaxed it. r²SCAN at 500 eV (PAW, Γ point, dipole correction) then relaxed it for up to 12 steps, towards 0.12 eV/Å. Atoms tagged 0 stayed where the potentials put them, and those tagged 2 moved as one body. The undoped stacks' and crystalline oxides' values were calculated beforehand in the DFT code, with the same PAW files. A threshold shift is the vacuum step of a blank, which is the same stack with a layer of HfO₂, less this stack's. In trials with P alone, no chain of bonds joined the silica to the hafnia in 3 of 16 cells. The shift of such a cell is that of two separate faces with the oxide between them, and not of a bonded gate stack.", "check_against_measurements": "This method missed its check: for six elements, differences between mean shifts were 0.32 V off, where 0.25 was allowed and predicting no change gives 0.44. That supports a large change's direction, and not its size. The other quantities are unchecked. No measured shift was compared for P. No measured shift was compared for W.", "limits": "There is no silicon channel, gate metal or fixed charge, and the layer was put at the interface by hand. The potentials have no explicit long-range electrostatics. PET-MAD's energies favour large dipoles more than r²SCAN's do, so it probably exaggerates differences between layers. The slab's free faces can set its gap. The melt's height is fixed by an assumed volume for each oxide, which the added thickness mostly repeats.", "note": "This is one small glass. Its step scatters from glass to glass by 0.6 to 1.2 V, depending on the layer, so only the mean of many is a prediction. A state's shares are as the DFT code divides it among the atoms, and another division would give other shares.", "zero_of_the_shifts": "The blank only adds HfO₂ to HfO₂, which should shift nothing, yet its vacuum step lies 0.26 ± 0.05 V from that of the stack with no layer, for an unknown cause. So the zero of these shifts is unsure by about that much, and those from the blank were mostly more negative than the measured ones.", "threshold_shift_of_all_cells_V": {"mean": -0.335, "standard_error": 0.097, "cells": 124, "mean_from_the_stack_with_no_layer": -0.058}, "r2SCAN": {"vacuum_step_hafnia_less_silica_eV": 0.298, "slab_gap_eV": 2.128, "highest_filled_state_shares": {"O": 0.95, "Si": 0.0, "Hf": 0.05, "W": 0.0, "P": 0.0}, "lowest_empty_state_shares": {"O": 0.38, "Si": 0.0, "Hf": 0.05, "W": 0.57, "P": 0.0}, "threshold_shift_V": -1.89, "largest_force_left_eV_per_angstrom": 0.116, "dopants": {"P": {"effective_coordination_number": 3.91, "oxygen_bond_angstrom": 1.534, "share_of_its_oxygens_on_Si": 0.13, "share_of_its_oxygens_on_Hf": 0.8}, "W": {"effective_coordination_number": 5.13, "oxygen_bond_angstrom": 1.877, "share_of_its_oxygens_on_Si": 0.0, "share_of_its_oxygens_on_Hf": 0.95}}, "Si_O_Si_bridges": 47, "oxygens_on_one_Si": 2, "O_O_bonds": 0}, "structure_from_the_learned_potentials": {"cell_angstrom": [10.5, 10.5, 30.0], "elements": "O O O Si O Si O Si O O O Si Si O Si O Si O O Si O O O Si Si O O O Si Si O Si O Si O Si O Si O Si O O Si O Si O O O O Si O O O O O O O O O O Si O Si O Si O O O O O Si O O O O O Hf O Hf Hf Hf Hf O O O O Hf O O Hf O O Hf O O Hf O O Hf O O O Hf O O O O Hf O Hf Hf O O O Hf O Hf O Hf O Hf O O Hf O O O O O O O O O O Hf Hf O Hf O Hf O O Hf O O O O O W O O O P O O O P O O O O W O O O O O W W P O P O O", "tags": "000101100101110000010110110111000110101010011011010010101100001101010001111121112211212122222212221121112121221222111212111222212112112122122112111111111111111111111111111111", "positions_angstrom": [[5.747, 2.725, 7.35], [1.735, 3.892, 5.381], [0.318, 4.396, 7.527], [6.371, 2.958, 8.806], [6.294, 5.914, 7.21], [5.312, 3.688, 11.387], [1.221, 3.966, 10.075], [0.259, 4.372, 5.9], [9.318, 0.576, 5.119], [7.907, 5.695, 11.911], [5.131, 6.697, 5.114], [9.828, 8.634, 10.956], [0.55, 5.036, 9.004], [4.1, 3.085, 12.3], [8.843, 1.992, 5.779], [10.344, 5.91, 5.497], [7.461, 5.685, 8.312], [9.013, 8.357, 5.759], [1.593, 8.544, 7.483], [6.686, 9.076, 10.728], [6.5, 4.325, 5.159], [5.732, 9.022, 9.415], [10.315, 9.926, 11.817], [5.953, 2.95, 5.76], [1.639, 7.93, 8.964], [6.246, 7.826, 11.686], [3.918, 0.04, 8.346], [9.687, 5.509, 9.814], [9.433, 5.762, 11.422], [4.286, 8.967, 8.689], [9.634, 3.344, 5.29], [9.035, 6.769, 5.961], [1.346, 0.962, 8.152], [0.848, 3.589, 11.614], [6.514, 2.756, 11.902], [6.416, 5.857, 5.58], [0.355, 8.512, 9.728], [2.049, 9.017, 6.001], [7.054, 1.702, 9.577], [10.226, 0.905, 8.182], [6.913, 6.405, 9.647], [4.352, 7.884, 7.452], [3.193, 3.701, 6.109], [1.542, 6.31, 8.903], [6.585, 6.315, 11.232], [0.735, 9.336, 5.143], [3.062, 8.391, 9.625], [5.408, 5.276, 11.646], [9.304, 1.963, 7.348], [7.161, 1.449, 11.196], [8.743, 6.346, 7.534], [9.842, 10.011, 7.456], [0.663, 1.998, 11.772], [4.4, 3.028, 5.196], [8.294, 8.886, 10.437], [3.531, 5.275, 6.59], [5.151, 3.461, 9.793], [10.139, 4.509, 12.138], [7.236, 1.981, 5.444], [2.794, 10.474, 6.108], [9.833, 9.723, 5.856], [7.792, 6.409, 5.006], [10.033, 0.937, 11.317], [8.618, 1.442, 11.871], [3.943, 6.858, 6.216], [9.846, 0.969, 9.723], [7.516, 4.09, 8.629], [9.96, 7.25, 11.8], [2.828, 7.73, 5.403], [3.059, 2.506, 7.231], [2.815, 0.906, 7.461], [6.468, 0.007, 11.464], [2.673, 5.324, 20.159], [2.442, 7.992, 21.381], [9.993, 6.406, 16.075], [7.487, 3.285, 19.607], [0.463, 5.604, 24.564], [1.942, 0.225, 21.055], [7.567, 1.529, 20.853], [9.08, 9.48, 19.725], [2.214, 8.268, 23.459], [7.462, 5.605, 24.564], [0.718, 8.476, 15.455], [8.845, 5.344, 21.129], [7.464, 6.857, 22.98], [6.973, 10.177, 20.517], [9.212, 8.268, 23.462], [2.268, 1.94, 19.199], [7.461, 4.133, 23.176], [5.71, 3.017, 23.466], [0.462, 9.383, 23.176], [9.211, 4.457, 24.991], [7.464, 0.352, 24.57], [7.46, 1.606, 22.988], [1.675, 6.132, 14.791], [0.462, 0.351, 24.57], [5.717, 9.705, 24.991], [2.212, 4.454, 24.994], [8.743, 6.932, 17.615], [9.627, 8.756, 17.7], [7.465, 9.386, 23.173], [5.708, 2.301, 21.32], [5.9, 4.355, 18.86], [4.204, 3.346, 19.484], [5.707, 1.649, 24.942], [3.684, 4.264, 14.546], [2.211, 6.897, 24.932], [0.515, 1.658, 20.68], [5.712, 6.9, 24.934], [3.961, 5.604, 24.562], [0.793, 9.914, 16.966], [3.959, 4.131, 23.174], [9.21, 9.703, 24.994], [9.214, 1.647, 24.942], [3.202, 5.628, 16.098], [5.854, 3.415, 17.146], [5.598, 1.551, 16.678], [2.21, 1.644, 24.945], [7.405, 6.859, 20.831], [5.71, 4.459, 24.988], [4.021, 6.682, 20.912], [4.132, 10.249, 20.352], [0.456, 3.601, 19.6], [2.21, 3.014, 23.469], [0.462, 6.856, 22.979], [3.963, 6.857, 22.979], [2.215, 9.702, 24.989], [2.375, 9.733, 18.18], [9.215, 6.898, 24.936], [8.906, 8.147, 21.265], [4.67, 6.911, 15.518], [0.462, 1.604, 22.987], [9.431, 0.423, 21.068], [9.253, 3.257, 17.703], [9.21, 3.016, 23.468], [3.842, 1.664, 20.841], [3.959, 1.605, 22.987], [5.715, 8.268, 23.46], [0.601, 8.86, 19.835], [3.964, 0.352, 24.569], [3.967, 9.384, 23.176], [5.708, 7.98, 21.265], [5.612, 9.308, 19.286], [0.462, 4.131, 23.177], [1.949, 4.008, 12.76], [4.681, 0.636, 14.962], [2.221, 2.87, 21.384], [9.296, 2.868, 21.176], [9.133, 4.381, 19.68], [4.947, 5.964, 17.68], [8.101, 0.809, 18.764], [9.984, 5.733, 18.741], [0.877, 7.007, 15.802], [2.206, 0.087, 15.512], [10.198, 0.89, 16.111], [3.85, 8.0, 19.392], [5.596, 7.083, 16.746], [5.445, 0.515, 18.259], [7.59, 1.374, 16.247], [2.463, 4.331, 17.522], [10.489, 0.697, 18.597], [9.033, 1.543, 17.362], [7.521, 8.078, 19.085], [3.503, 2.069, 16.465], [5.657, 5.515, 20.591], [1.872, 6.905, 17.011], [2.715, 1.992, 14.028], [2.349, 9.249, 19.971], [2.339, 3.798, 19.217], [3.145, 3.376, 13.468], [5.502, 8.469, 17.328], [3.266, 1.116, 15.311], [7.637, 5.568, 18.881], [7.057, 6.732, 16.439]]}, "structure_after_r2SCAN": {"cell_angstrom": [10.5, 10.5, 30.0], "elements": "O O O Si O Si O Si O O O Si Si O Si O Si O O Si O O O Si Si O O O Si Si O Si O Si O Si O Si O Si O O Si O Si O O O O Si O O O O O O O O O O Si O Si O Si O O O O O Si O O O O O Hf O Hf Hf Hf Hf O O O O Hf O O Hf O O Hf O O Hf O O Hf O O O Hf O O O O Hf O Hf Hf O O O Hf O Hf O Hf O Hf O O Hf O O O O O O O O O O Hf Hf O Hf O Hf O O Hf O O O O O W O O O P O O O P O O O O W O O O O O W W P O P O O", "tags": "000101100101110000010110110111000110101010011011010010101100001101010001111121112211212122222212221121112121221222111212111222212112112122122112111111111111111111111111111111", "positions_angstrom": [[5.747, 2.725, 7.35], [1.735, 3.892, 5.381], [0.318, 4.396, 7.527], [6.363, 2.97, 8.804], [6.294, 5.914, 7.21], [5.232, 3.71, 11.329], [1.165, 3.978, 10.089], [0.259, 4.372, 5.9], [9.318, 0.576, 5.119], [7.841, 5.685, 11.874], [5.131, 6.697, 5.114], [9.783, 8.645, 10.952], [0.512, 5.043, 9.013], [3.931, 3.111, 12.083], [8.843, 1.992, 5.779], [10.344, 5.91, 5.497], [7.461, 5.685, 8.312], [9.013, 8.357, 5.759], [1.593, 8.544, 7.483], [6.647, 9.082, 10.735], [6.5, 4.325, 5.159], [5.709, 9.026, 9.413], [10.242, 9.936, 11.823], [5.953, 2.95, 5.76], [1.61, 7.939, 8.973], [6.199, 7.829, 11.677], [3.918, 0.04, 8.346], [9.634, 5.516, 9.796], [9.369, 5.765, 11.409], [4.267, 8.964, 8.692], [9.634, 3.344, 5.29], [9.035, 6.769, 5.961], [1.346, 0.962, 8.152], [0.773, 3.594, 11.626], [6.396, 2.753, 11.895], [6.416, 5.857, 5.58], [0.329, 8.535, 9.731], [2.049, 9.017, 6.001], [7.006, 1.704, 9.581], [10.226, 0.905, 8.182], [6.879, 6.411, 9.627], [4.352, 7.884, 7.452], [3.193, 3.701, 6.109], [1.497, 6.322, 8.907], [6.524, 6.321, 11.213], [0.735, 9.336, 5.143], [3.04, 8.389, 9.618], [5.337, 5.292, 11.606], [9.304, 1.963, 7.348], [7.083, 1.458, 11.205], [8.743, 6.346, 7.534], [9.842, 10.011, 7.456], [0.596, 2.004, 11.766], [4.4, 3.028, 5.196], [8.25, 8.896, 10.427], [3.531, 5.275, 6.59], [5.131, 3.503, 9.732], [10.051, 4.504, 12.123], [7.236, 1.981, 5.444], [2.794, 10.474, 6.108], [9.833, 9.723, 5.856], [7.792, 6.409, 5.006], [9.968, 0.944, 11.319], [8.55, 1.471, 11.847], [3.943, 6.858, 6.216], [9.825, 0.965, 9.715], [7.516, 4.09, 8.629], [9.898, 7.252, 11.778], [2.828, 7.73, 5.403], [3.059, 2.506, 7.231], [2.815, 0.906, 7.461], [6.412, 0.008, 11.47], [2.834, 5.328, 19.928], [2.584, 8.008, 21.126], [10.141, 6.38, 15.857], [7.626, 3.297, 19.376], [0.599, 5.608, 24.321], [2.101, 0.239, 20.832], [7.703, 1.541, 20.621], [9.204, 9.485, 19.495], [2.35, 8.272, 23.216], [7.597, 5.608, 24.321], [0.816, 8.472, 15.228], [8.966, 5.343, 20.9], [7.599, 6.861, 22.738], [7.125, 10.198, 20.242], [9.348, 8.272, 23.219], [2.432, 1.941, 18.968], [7.596, 4.137, 22.933], [5.845, 3.021, 23.223], [0.597, 9.387, 22.934], [9.346, 4.46, 24.748], [7.599, 0.356, 24.327], [7.596, 1.61, 22.746], [1.821, 6.159, 14.57], [0.598, 0.355, 24.328], [5.852, 9.709, 24.749], [2.348, 4.458, 24.751], [8.885, 6.938, 17.382], [9.757, 8.767, 17.474], [7.6, 9.389, 22.93], [5.851, 2.309, 21.08], [6.043, 4.343, 18.616], [4.358, 3.348, 19.265], [5.843, 1.653, 24.7], [3.77, 4.243, 14.377], [2.346, 6.901, 24.689], [0.657, 1.654, 20.444], [5.848, 6.904, 24.691], [4.096, 5.608, 24.319], [0.94, 9.904, 16.771], [4.094, 4.135, 22.931], [9.346, 9.707, 24.752], [9.349, 1.651, 24.7], [3.348, 5.671, 15.908], [5.974, 3.409, 16.894], [5.773, 1.557, 16.388], [2.345, 1.648, 24.702], [7.53, 6.871, 20.6], [5.845, 4.463, 24.745], [4.161, 6.703, 20.676], [4.284, 10.284, 20.062], [0.598, 3.627, 19.342], [2.346, 3.018, 23.226], [0.597, 6.86, 22.736], [4.098, 6.861, 22.736], [2.35, 9.706, 24.746], [2.557, 9.748, 17.936], [9.35, 6.902, 24.693], [9.04, 8.144, 21.005], [4.831, 6.908, 15.244], [0.598, 1.608, 22.744], [9.571, 0.431, 20.821], [9.395, 3.296, 17.446], [9.346, 3.02, 23.225], [3.983, 1.673, 20.616], [4.095, 1.609, 22.744], [5.85, 8.272, 23.217], [0.75, 8.909, 19.578], [4.1, 0.356, 24.327], [4.102, 9.388, 22.933], [5.85, 8.005, 21.018], [5.758, 9.318, 19.018], [0.598, 4.135, 22.934], [1.849, 4.012, 12.781], [4.807, 0.676, 14.652], [2.357, 2.897, 21.13], [9.446, 2.882, 20.921], [9.275, 4.403, 19.449], [5.103, 5.96, 17.406], [8.281, 0.844, 18.502], [10.123, 5.802, 18.558], [1.008, 7.013, 15.576], [2.385, -0.016, 15.288], [10.385, 0.892, 15.878], [3.998, 8.01, 19.142], [5.755, 7.082, 16.474], [5.67, 0.516, 17.959], [7.764, 1.403, 15.974], [2.654, 4.342, 17.303], [10.659, 0.739, 18.341], [9.199, 1.575, 17.108], [7.649, 8.072, 18.835], [3.625, 1.982, 16.288], [5.795, 5.546, 20.309], [2.0, 6.93, 16.794], [2.727, 1.973, 13.896], [2.499, 9.268, 19.728], [2.489, 3.794, 19.004], [3.107, 3.369, 13.366], [5.646, 8.46, 17.064], [3.395, 1.059, 15.115], [7.78, 5.551, 18.606], [7.215, 6.736, 16.172]]}, "run_times": ["melt and quench of 2 cells with the learned potential PET-MAD, 64 runs (174 atoms): 2,220 to 6,675 s each on 4 vCPUs (AMD EPYC, Intel Xeon).", "r²SCAN relaxation, 128 runs (174 atoms): 137 to 687 s each on 16 vCPUs (AMD EPYC, Intel Xeon).", "HSE06 single point, 4 runs (174 atoms): 412 to 804 s each on 16 vCPUs (AMD EPYC, Intel Xeon)."]}